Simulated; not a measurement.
{"material": "amorphous LaAlO₃", "defect": "C in place of Al", "method": "These results are calculated by density functional theory, in the hybrid HSE06 unless a key names another functional. The film is modelled by 6 periodic cells, with no surface, which were chosen from 8 for a low energy and a wide gap. First the learned potential PET-MAD-S 1.6 quenched them from the melt at about 60 K/ps, with springs to keep hot anions from pairing. r²SCAN then aged each by keeping whichever of over 100 local disturbances lowered it, and r²SCAN+rVV10 relaxed it to zero stress. Plain r²SCAN then relaxed its atoms once more. Each site is a random Al atom of a cell. The film only relaxes about the defect, and isn't melted or annealed with it, so an impurity that was there during growth may be bonded otherwise. Our plane-wave PAW DFT code relaxed each charge at fixed volume and spin, first in r²SCAN (500 eV) from distorted starts and from the neighbouring charges' structures, and then in HSE06 (450 eV) from the best of those, at the k-point (¼, ¼, ¼), with Γ too for the band edges. Spin–orbit coupling and zero-point motion are left out. Charged cells have Kumagai and Oba's correction, and vertical levels that of Gake et al., both in our own code, with the film's dielectric constants from perturbation theory in r²SCAN, at Γ in one to three of its cells.", "known_error": "In our tests, mostly on vacancies, H and main-group guests in oxides and nitrides, a site's thermodynamic level in HSE06 moved by 0.05 eV in VASP at the same structures (root mean square), by 0.2 in a cell four times as large, and by 0.2 with 60% more starts, which moved a mean of six sites by 0.1. Most hardly moved, and a few by 1 eV or more. Those starts moved HSE06's vertical levels by 0.4 eV, and formation energies in both HSE06 and r²SCAN by 0.2, apart from two sites in Si₃N₄. Where we compared them, HSE06's gaps of such cells lay from about 1.5 eV under measured ones (SiO₂ and AlN) to about 1 over (Nb₂O₅), so whether a level near an edge is in a real film's gap isn't settled.", "check_against_measurements": "In HSE06, eleven vertical levels in amorphous oxides were 0.9 eV from measured absorption, photoemission and detrapping energies (root mean square), which misses our bar of 0.6, though an absorption also has the attraction that these leave out. The error in a change was 1.2 eV, against 2.1 for predicting none. HSE06's thermodynamic levels in two silicate glasses failed against redox potentials in melts: under 80% of pairs were in order, and changes were worse than predicting none. A melt compensates each charge and these cells don't, and the errors follow the defect's charge, by about 1 eV for each unit.", "definitions": "A level is the Fermi level at which two relaxed charges are equal in energy, whatever barrier lies between them. A vertical level keeps the atoms of its first charge, and has no attraction between electron and hole. Each method's edges are its own highest filled and lowest empty levels of the same cell with nothing added. They can be tail states, and they and the film's own traps can lie on the miscoordinated atoms that a fast quench leaves. U is the level at which a charge gains an electron less that at which it loses one. It is given only at sites where every carrier is on or beside the defect, and the spin on the C changes in both steps with no bond between anions made or broken, so its mean needn't be the difference of the mean levels. A carrier counts as spread if under about half of it lies in a sphere of 15 atoms' volume. So small a cell can't hold a shallow, hydrogen-like state. A state with no unpaired electron is spin-restricted. Each method has its own state of each charge, which is the lowest that it found, except that one with a spread carrier has to be 0.7 eV lower to count, and one with a carrier trapped elsewhere 0.5 eV. Charges that weren't tried can be lower, as the film itself can trap further carriers. A bond is any contact within 0.45 Å of the covalent radii's sum that no third atom bridges at over 80°. Formation energies have the Fermi level at the method's own valence edge, and exchange atoms with graphite and fcc Al. They leave out what the glass itself gained, where undoing the defect shows a gain. If the C held all the change, its formal valence would be the charge plus 3. An atom's spin or share is that in its Voronoi cell.", "charges_tried": ["+1", "0", "−1"], "site": "5 of 6", "place_angstrom": [6.08, 7.78, 10.46], "bonds_of_the_Al_that_was_there_in_r2scan": "O at 1.75, O at 1.78, O at 1.87, O at 1.91, O at 2.00 Å", "the_host_cells_atoms_by_number_of_bonds_in_r2scan": {"Al": {"4": 17, "5": 4}, "La": {"5": 2, "6": 3, "7": 13, "8": 3}, "O": {"3": 23, "4": 38, "5": 2}}, "structure_before_relaxing_made_from_the_r2scan_host": {"lattice_angstrom": [[12.096, -0.073, 0.108], [-0.079, 11.02, -0.047], [0.104, -0.046, 11.244]], "positions_angstrom": {"Al1": [0.77, 8.32, 5.55], "Al2": [2.89, 8.77, 4.11], "Al3": [4.6, 5.72, 1.09], "Al4": [5.71, 1.34, 2.55], "Al5": [9.34, 0.6, 2.74], "Al6": [5.94, 9.63, 8.11], "Al7": [11.64, 0.06, 6.78], "Al8": [9.26, 5.46, 4.61], "Al9": [7.1, 4.08, 8.03], "Al10": [11.42, 5.72, 6.35], "Al11": [1.93, 6.3, 7.54], "Al12": [5.08, 6.49, 6.6], "Al13": [11.59, 6.5, 3.32], "Al14": [3.02, 8.82, 7.15], "Al15": [7.51, 5.33, 10.33], "Al16": [8.92, 10.6, 7.87], "Al17": [7.37, 9.77, 1.69], "Al18": [12.08, 1.27, 9.54], "Al19": [9.85, -0.16, 10.96], "Al20": [2.77, 9.16, 10.23], "La21": [2.31, 1.0, 4.18], "La22": [10.64, 4.57, 9.66], "La23": [2.7, 2.01, 0.45], "La24": [9.86, 9.1, 4.39], "La25": [9.48, 7.28, 0.85], "La26": [8.74, 2.22, 5.39], "La27": [1.43, 6.04, 11.43], "La28": [11.6, 3.18, 2.11], "La29": [7.63, 3.83, 2.19], "La30": [2.76, 5.39, 3.71], "La31": [8.23, 7.25, 7.61], "La32": [3.66, 0.78, 8.26], "La33": [4.22, 4.38, 9.4], "La34": [6.47, 6.92, 3.92], "La35": [6.75, 1.45, 10.27], "La36": [4.19, 9.48, 1.5], "La37": [0.3, 10.07, 1.31], "La38": [5.9, 10.49, 5.09], "La39": [1.32, 3.11, 7.17], "La40": [5.02, 3.24, 5.57], "La41": [11.62, 8.39, 9.1], "O42": [11.49, 2.68, 8.63], "O43": [7.3, 10.29, 7.16], "O44": [4.6, 9.65, 7.0], "O45": [2.32, 9.49, 5.63], "O46": [11.35, 8.01, 2.48], "O47": [9.45, 2.34, 2.91], "O48": [8.75, 7.04, 5.16], "O49": [3.62, 3.14, 7.52], "O50": [7.16, 2.69, 7.01], "O51": [4.24, 8.27, 10.6], "O52": [6.11, 10.66, 2.53], "O53": [11.71, 9.58, 5.78], "O54": [2.76, 3.28, 4.66], "O55": [4.47, 2.16, 10.04], "O56": [4.62, 8.75, 3.91], "O57": [11.27, 0.91, 11.1], "O58": [-0.23, -0.1, 8.42], "O59": [3.54, 6.91, 1.84], "O60": [8.41, 5.06, 8.61], "O61": [12.29, 3.92, 11.41], "O62": [4.32, 0.97, 5.65], "O63": [11.53, 6.98, 5.07], "O64": [2.51, 9.65, 8.6], "O65": [7.77, 4.57, 4.43], "O66": [1.98, 5.44, 9.04], "O67": [6.65, 3.78, 9.73], "O68": [1.1, 1.65, 2.17], "O69": [12.77, 1.2, 6.09], "O70": [11.29, 6.51, 10.73], "O71": [5.56, -0.17, 9.3], "O72": [1.31, 8.35, 10.8], "O73": [10.83, -0.25, 2.89], "O74": [5.66, 6.04, -0.34], "O75": [2.19, 9.79, 2.88], "O76": [5.73, 5.24, 2.34], "O77": [1.04, 5.3, 6.37], "O78": [2.63, 10.62, 0.06], "O79": [8.4, 11.07, 4.15], "O80": [8.85, 0.26, 9.56], "O81": [6.43, 9.0, 0.47], "O82": [10.46, 9.27, 11.1], "O83": [8.1, 8.48, 2.64], "O84": [10.34, 4.51, 5.63], "O85": [10.87, 6.28, 7.9], "O86": [10.03, 5.63, 3.01], "O87": [1.72, 1.71, 9.43], "O88": [9.61, 9.0, 7.96], "O89": [6.29, 7.61, 6.07], "O90": [1.84, 7.41, 4.37], "O91": [8.64, 4.79, 0.24], "O92": [3.54, 7.05, 7.26], "O93": [5.81, 5.16, 7.52], "O94": [4.0, 1.18, 2.36], "O95": [3.38, 4.54, 0.5], "O96": [6.25, 8.08, 8.74], "O97": [9.91, 0.51, 6.69], "O98": [7.94, 7.06, 10.34], "O99": [1.18, 7.84, 7.22], "O100": [4.66, 5.67, 5.09], "O101": [8.62, 0.02, 1.17], "O102": [6.44, 2.14, 1.2], "O103": [12.73, 5.33, 2.68], "O104": [6.43, 2.05, 4.0], "C105": [6.08, 7.78, 10.46]}}, "gap_in_hse06_ev": 5.19, "gap_in_r2scan_ev": 4.09, "levels": [{"charges": "+1/0", "above_valence_edge_in_hse06_ev": 4.75, "below_conduction_edge_in_hse06_ev": 0.44, "above_valence_edge_in_r2scan_ev": 3.83}, {"charges": "0/−1", "above_valence_edge_in_hse06_ev": 3.17, "below_conduction_edge_in_hse06_ev": 2.02, "above_valence_edge_in_r2scan_ev": 2.33}, {"charges": "+1/−1", "above_valence_edge_in_hse06_ev": 3.96, "below_conduction_edge_in_hse06_ev": 1.23, "above_valence_edge_in_r2scan_ev": 3.08}], "vertical_levels": [{"from_charge": "0", "to_charge": "+1", "above_valence_edge_in_hse06_ev": 2.17, "below_conduction_edge_in_hse06_ev": 3.02}, {"from_charge": "−1", "to_charge": "0", "above_valence_edge_in_hse06_ev": 0.18, "below_conduction_edge_in_hse06_ev": 5.01}], "u_by_charge_in_hse06_ev": {"0": -1.58}, "states_in_hse06": [{"charge": "+1", "unpaired_electrons": 0, "lowest_of_the_charges_tried_at_fermi_levels": "below 3.96 eV", "formation_energy_in_r2scan_ev": 3.41, "correction_included_in_hse06_ev": 0.06, "bonds_of_the_added_C": "O at 1.27, O at 1.28, O at 1.30 Å", "unpaired_electrons_tried_in_either_method": [0], "starts": {"HSE06": 1, "r²SCAN": 11}, "largest_force_ev_per_angstrom": 0.03, "relaxed_positions_of_atoms_that_moved_over_0.15_angstrom": {"Al2": [3.05, 8.91, 4.35], "Al3": [4.85, 5.28, 1.49], "Al4": [5.48, 1.29, 2.39], "Al6": [6.14, 9.12, 7.73], "Al9": [7.08, 3.88, 7.95], "Al12": [5.09, 6.45, 6.84], "Al14": [2.99, 8.84, 7.36], "Al15": [7.67, 4.79, 10.8], "Al17": [7.49, 9.91, 2.04], "Al20": [2.4, 9.21, 10.38], "La21": [2.17, 1.1, 4.09], "La23": [2.51, 1.99, 0.41], "La26": [9.1, 2.68, 5.96], "La27": [1.45, 6.12, 11.29], "La28": [11.44, 3.36, 2.01], "La29": [7.53, 3.6, 2.45], "La31": [8.46, 6.78, 7.71], "La34": [6.22, 6.91, 3.88], "La36": [4.09, 9.18, 1.49], "La38": [5.95, 10.82, 5.09], "La40": [5.0, 3.26, 5.37], "O43": [7.19, 10.41, 7.23], "O44": [4.59, 9.7, 7.33], "O45": [2.36, 9.56, 5.84], "O46": [11.21, 8.07, 2.48], "O47": [9.45, 2.32, 3.25], "O50": [6.87, 2.53, 6.89], "O51": [3.39, 7.91, 10.98], "O52": [5.89, 10.6, 2.19], "O54": [2.61, 3.34, 4.78], "O55": [4.55, 1.93, 9.92], "O56": [4.79, 8.86, 4.2], "O58": [-0.35, -0.16, 8.33], "O59": [4.39, 6.83, 2.27], "O60": [8.74, 4.31, 7.71], "O64": [2.45, 9.72, 8.75], "O65": [7.84, 4.5, 4.58], "O67": [6.81, 3.69, 9.69], "O68": [0.95, 1.79, 2.14], "O71": [5.78, -0.89, 10.43], "O72": [0.85, 8.55, 10.81], "O73": [10.84, -0.24, 3.09], "O74": [6.47, 5.35, 0.8], "O75": [2.34, 9.79, 3.01], "O76": [5.22, 4.48, 3.03], "O78": [2.44, 10.61, 0.25], "O79": [8.13, 10.64, 3.69], "O81": [7.09, 8.92, 0.21], "O82": [10.25, 9.22, 11.08], "O83": [7.9, 8.27, 2.58], "O84": [10.52, 4.59, 5.48], "O87": [1.69, 1.65, 9.3], "O88": [9.42, 8.87, 7.92], "O89": [6.32, 7.69, 6.73], "O90": [2.04, 7.5, 4.51], "O91": [8.89, 3.95, 0.35], "O92": [3.58, 7.09, 7.49], "O93": [5.89, 5.18, 7.74], "O94": [3.78, 1.39, 2.32], "O95": [3.53, 4.61, 0.5], "O96": [6.69, 8.47, 9.32], "O97": [9.81, 0.41, 6.61], "O98": [8.53, 6.09, 10.03], "O100": [4.68, 5.8, 5.31], "O103": [12.8, 5.48, 2.59], "O104": [6.26, 1.84, 3.87], "C105": [6.54, 9.17, 10.41]}}, {"charge": "0", "unpaired_electrons": 1, "carriers": "on or beside the defect", "formation_energy_in_r2scan_ev": 7.24, "bonds_of_the_added_C": "O at 1.35, O at 1.35, O at 1.35 Å", "atoms_with_most_spin": [{"atom": "C105", "spin": 0.53}, {"atom": "O71", "spin": 0.11, "from_the_added_atom_angstrom": 1.4, "bonds": "C at 1.35, La at 2.41, La at 2.59 Å"}, {"atom": "O81", "spin": 0.11, "from_the_added_atom_angstrom": 1.4, "bonds": "C at 1.35, Al at 1.92, La at 2.91, La at 2.93 Å"}], "unpaired_electrons_tried_in_either_method": [1], "starts": {"HSE06": 1, "r²SCAN": 19}, "largest_force_ev_per_angstrom": 0.048, "relaxed_positions_of_atoms_that_moved_over_0.15_angstrom": {"Al2": [3.09, 8.9, 4.32], "Al3": [4.85, 5.26, 1.5], "Al4": [5.48, 1.3, 2.42], "Al6": [6.16, 9.15, 7.81], "Al9": [7.1, 3.86, 7.98], "Al12": [5.11, 6.45, 6.88], "Al14": [3.02, 8.84, 7.35], "Al15": [7.69, 4.73, 10.81], "Al17": [7.45, 9.88, 2.02], "Al20": [2.37, 9.22, 10.38], "La21": [2.2, 1.1, 4.1], "La23": [2.51, 1.99, 0.42], "La25": [9.31, 7.33, 0.75], "La26": [9.09, 2.68, 5.96], "La27": [1.43, 6.14, 11.29], "La28": [11.43, 3.36, 2.02], "La29": [7.54, 3.58, 2.45], "La31": [8.45, 6.8, 7.74], "La33": [4.28, 4.23, 9.45], "La34": [6.24, 6.89, 3.89], "La35": [6.75, 1.2, 10.38], "La36": [4.19, 9.14, 1.39], "La38": [5.97, 10.8, 5.09], "La40": [5.01, 3.26, 5.39], "La41": [11.47, 8.42, 9.06], "O43": [7.19, 10.44, 7.24], "O44": [4.61, 9.72, 7.34], "O45": [2.39, 9.54, 5.82], "O47": [9.46, 2.3, 3.25], "O50": [6.88, 2.53, 6.89], "O51": [3.27, 7.85, 10.99], "O52": [5.86, 10.61, 2.34], "O54": [2.62, 3.35, 4.79], "O55": [4.52, 1.94, 9.94], "O56": [4.83, 8.81, 4.25], "O57": [11.33, 0.75, 11.02], "O58": [-0.33, -0.17, 8.3], "O59": [4.42, 6.82, 2.26], "O60": [8.75, 4.3, 7.71], "O64": [2.45, 9.71, 8.74], "O65": [7.86, 4.49, 4.58], "O67": [6.85, 3.61, 9.71], "O68": [0.94, 1.79, 2.15], "O71": [5.51, -0.86, 10.61], "O72": [0.79, 8.6, 10.8], "O73": [10.83, -0.25, 3.08], "O74": [6.47, 5.29, 0.8], "O75": [2.42, 9.82, 2.99], "O76": [5.22, 4.48, 3.05], "O78": [2.43, 10.61, 0.25], "O79": [8.14, 10.63, 3.7], "O81": [6.92, 8.98, 0.41], "O82": [10.16, 9.2, 11.02], "O83": [7.94, 8.26, 2.64], "O84": [10.53, 4.58, 5.49], "O87": [1.69, 1.64, 9.29], "O88": [9.42, 8.89, 7.89], "O89": [6.34, 7.7, 6.82], "O90": [2.05, 7.5, 4.47], "O91": [8.93, 3.97, 0.38], "O92": [3.59, 7.09, 7.5], "O93": [5.91, 5.16, 7.78], "O94": [3.78, 1.48, 2.33], "O95": [3.53, 4.6, 0.52], "O96": [6.66, 8.63, 9.42], "O97": [9.83, 0.41, 6.57], "O98": [8.5, 6.06, 10.04], "O100": [4.71, 5.8, 5.34], "O103": [12.81, 5.48, 2.6], "O104": [6.28, 1.86, 3.9], "C105": [6.57, 9.45, 10.49]}}, {"charge": "−1", "unpaired_electrons": 0, "carriers": "on or beside the defect", "lowest_of_the_charges_tried_at_fermi_levels": "above 3.96 eV", "formation_energy_in_r2scan_ev": 9.58, "correction_included_in_hse06_ev": 0.17, "bonds_of_the_added_C": "O at 1.25, O at 1.29, Al at 2.04 Å", "unpaired_electrons_tried_in_either_method": [0, 2], "starts": {"HSE06": 2, "r²SCAN": 37}, "largest_force_ev_per_angstrom": 0.024, "relaxed_positions_of_atoms_that_moved_over_0.15_angstrom": {"Al2": [3.04, 8.92, 4.19], "Al3": [4.82, 5.29, 1.5], "Al4": [5.48, 1.27, 2.42], "Al6": [5.94, 9.6, 8.3], "Al9": [7.12, 3.8, 7.85], "Al12": [5.12, 6.45, 6.88], "Al15": [7.64, 4.86, 10.72], "Al17": [7.5, 10.01, 2.16], "Al20": [2.3, 9.29, 10.33], "La26": [9.12, 2.67, 5.88], "La27": [1.43, 6.12, 11.28], "La28": [11.46, 3.37, 2.02], "La29": [7.49, 3.64, 2.41], "La31": [8.32, 6.84, 7.57], "La34": [6.19, 6.92, 4.03], "La36": [4.24, 9.0, 1.28], "La37": [0.32, 10.21, 1.47], "La38": [5.89, 10.75, 5.3], "La41": [11.41, 8.38, 9.04], "O43": [7.21, 10.31, 7.29], "O44": [4.63, 9.65, 7.15], "O46": [11.22, 8.1, 2.48], "O47": [9.45, 2.33, 3.23], "O50": [6.98, 2.38, 6.86], "O51": [3.11, 7.86, 10.94], "O52": [5.9, 10.63, 1.91], "O54": [2.62, 3.32, 4.82], "O56": [4.78, 8.94, 4.05], "O57": [11.27, 0.72, 11.05], "O58": [-0.37, -0.16, 8.33], "O59": [4.31, 6.82, 2.26], "O60": [8.74, 4.32, 7.6], "O62": [4.17, 1.03, 5.76], "O65": [7.88, 4.5, 4.55], "O67": [6.86, 3.73, 9.59], "O68": [0.95, 1.78, 2.17], "O69": [12.64, 1.29, 6.06], "O71": [5.53, -0.19, 9.47], "O72": [0.69, 8.85, 10.79], "O73": [10.84, -0.22, 3.12], "O74": [6.4, 5.29, 0.73], "O76": [5.24, 4.5, 3.04], "O79": [8.14, 10.64, 3.72], "O81": [5.93, 8.19, -0.51], "O82": [9.96, 9.12, 10.93], "O83": [7.74, 8.31, 2.29], "O84": [10.56, 4.59, 5.4], "O88": [9.43, 8.86, 7.83], "O89": [6.39, 7.49, 6.3], "O90": [1.99, 7.52, 4.38], "O91": [8.87, 4.07, 0.32], "O93": [5.84, 4.88, 7.36], "O94": [3.78, 1.47, 2.41], "O96": [5.72, 6.78, 9.01], "O97": [9.81, 0.39, 6.57], "O98": [8.53, 6.16, 9.97], "O100": [4.53, 5.82, 5.31], "O102": [6.28, 2.19, 1.18], "O103": [12.79, 5.48, 2.57], "O104": [6.26, 1.76, 3.92], "C105": [5.96, 7.96, 9.5]}}]}